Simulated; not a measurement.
{"formula": "C6H2NF5", "space_group": "Cc", "property": "lattice thermal conductivity", "of": {"temperature_K": 600}, "method": {"name": "the phonons' Boltzmann equation with three-phonon, four-phonon and isotope scattering, and wave-like tunnelling between branches, on forces from r²SCAN+rVV10", "program": "The DFT code, phono3py 4.13 and FourPhonon 1.3, with our own scripts for the force constants", "known_error": "In our tests near 300 K, some in PBEsol, crystals that were too anharmonic for this method or had imaginary modes came out at 0.3 to 4 times the measured value."}, "notes": ["An element's sites are numbered in the order in which the structure lists them.", "Wavevectors q are in the reciprocal axes of the conventional cell. After ≡ comes the shortest equivalent one.", "The remaining notes are on the crystal's structure and ground state.", "In a crystal of molecules, the gap in r²SCAN+rVV10 was typically 35 to 45% narrower than by G₀W₀ in our tests."], "caution": "Some of these results are doubtful; see the notes after them.", "values": {"conductivity_W_per_m_K": null}, "structure": {"cell": {"a": 7.569, "b": 13.123, "c": 6.172, "beta": 111.25}, "sites": [["C", "4a", 0, 0.0904, 0], ["C", "4a", 0.0629, 0.3024, 0.0029], ["C", "4a", 0.1646, 0.1284, 0.9811], ["C", "4a", 0.1956, 0.2323, 0.9852], ["C", "4a", 0.3673, 0.3419, 0.5228], ["C", "4a", 0.3988, 0.2381, 0.522], ["H", "4a", 0.1888, 0.4298, 0.9404], ["H", "4a", 0.4829, 0.0497, 0.4812], ["N", "4a", 0.0976, 0.4054, 0.0146], ["F", "4a", 0.2078, 0.3765, 0.5425], ["F", "4a", 0.2663, 0.1735, 0.5372], ["F", "4a", 0.294, 0.0639, 0.9588], ["F", "4a", 0.3583, 0.2674, 0.9739], ["F", "4a", 0.4699, 0.4896, 0.994]], "relaxed_in": "r²SCAN+rVV10", "starting_structure": "a measured one from the Crystallography Open Database"}, "ground_state": {"method": "r²SCAN+rVV10", "program": "dft", "energy_above_hull_meV_per_atom": 315, "magnetic_order": "none"}, "notes_on_the_results": {"notes": ["The conductivity isn't settled, since the calculation gives its phonons a mean width of 37.6% of their frequencies, counting none as over 100%, which is too wide for the method, whose limit is 8%. That width may be the method's error, since the crystal has stiff bonds, with phonons up to 3675 cm⁻¹, and where such bonds swing, as in a molecular ion, this method can overstate four-phonon scattering. Without four-phonon scattering, whose calculated rates are unsure once they are so high, the mean width would be 5.6%. The fitted force constants give no imaginary phonon.", "Much of the heat would pass by tunnelling between modes, which this method overestimates in a crystal of weakly bound layers, chains or molecules. The solution itself came to 1.99 W/(m K), as a mean over directions. That and the figures below may be far off, and count as no values. In our tests, crystals that were too anharmonic mostly came out at 0.4 to 0.9 times their measured conductivities, but CuI at 4 times. The force constants were fitted to the forces in 142 randomly displaced supercells, with Born charges found by perturbation theory with r²SCAN.", "By direction, the solution came to 2.93 W/(m K) along a, 2.67 along b and 0.93 along c, and its principal values are 0.33, 2.67 and 2.97. The lowest lies 7° from the normal to a and b. The lowest isn't settled, since much of it is tunnelling between modes, which this method overestimates across weakly bound layers or chains. The middle principal value, 2.67, may be too high, since 96% of it is tunnelling between modes, which this method overestimates across weakly bound chains or molecules.", "The heat capacity is 2.99 MJ/(m³ K). In displacements as large as classical thermal motion's, the cubic forces are 18% of the harmonic ones. The strongest bonds set that figure, which says little of a loosely held atom. Over all the modes, most of which carry little heat, the phonons' widths are on average 37.6% of their frequencies, and would be 5.6% without four-phonon scattering. Four-phonon collisions make 50% of the scattering of those that carry the heat.", "Half of the heat is carried by phonons below 36 cm⁻¹, and nine tenths below 89, in a spectrum that reaches 3675 and whose widest gap runs from 1686 to 3562. Half is carried by free paths of over 1.2 nm, in modes that hold 0.88% of the heat capacity. Half is carried by phonons that are faster than 1.7 km/s, and half by those that live longer than 0.64 ps. These medians follow whichever modes still carry the heat, so more scattering can raise them.", "By frequency, in steps of 20 cm⁻¹ from zero, the shares of the heat are 10, 52, 18, 8, 4, 2, 1, 0 and 0%, with 5% above 180. By branch, counted from the lowest at each wavevector, the first 6 carry 29, 26, 18, 6, 3 and 3%, and the other 78 together 15%.", "These are the 8 modes with the largest shares of the heat on this mesh of 210 wavevectors, each with its number of equivalent wavevectors, its frequency, speed and lifetime, and their joint share: branch 3 at q = (0, 1/3, 1/7), ×4, 37 cm⁻¹, 3.4 km/s, 0.80 ps, 4.2%; branch 3 at q = (0, 1/3, 0), ×2, 36 cm⁻¹, 3.7 km/s, 0.98 ps, 3.7%; branch 3 at q = (0, 0, 1/7), ×2, 27 cm⁻¹, 3.1 km/s, 1.0 ps, 2.5%; branch 2 at q = (0, 1/3, 1/7), ×4, 28 cm⁻¹, 2.6 km/s, 0.70 ps, 2.1%; branch 2 at q = (0, 0, 1/7), ×2, 10 cm⁻¹, 1.4 km/s, 3.7 ps, 1.9%; branch 2 at q = (1/5, 0, 0), ×2, 26 cm⁻¹, 2.7 km/s, 0.87 ps, 1.8%; branch 2 at q = (0, 1/3, 2/7), ×4, 37 cm⁻¹, 2.9 km/s, 0.58 ps, 1.7%; branch 3 at q = (1/5, 0, 0), ×2, 30 cm⁻¹, 2.9 km/s, 0.73 ps, 1.7%. The modes nearest Γ also stand for the longer waves that the mesh misses, so their shares, and those of the lowest frequencies, depend on the mesh. The four-phonon rates are sampled at random, so the lifetime and share of a mode that is scattered mostly that way can be far off.", "It would be 8% higher without four-phonon scattering, the same with one isotope of each element, and the same by relaxation times, which treat every collision as resisting the flow. Tunnelling between modes gives 95% of it, or 1.9 W/(m K), which is left out of the shares of the heat above. In grains of 100 nm, whose walls scatter every phonon, it is 1.99 W/(m K), or 100% as much. That includes 1.9 W/(m K) of tunnelling, which was calculated again with the walls' scattering added to the modes' widths. Of the heat in those grains, tunnelling aside, half is carried below 36 cm⁻¹ and nine tenths below 90, and the lowest three branches carry 72%. Tunnelling isn't calculated again for the mean values without four-phonon scattering and with one isotope of each element, but is held at 1.9 W/(m K).", "By the fitted force constants, the lowest optical mode at Γ is 40 cm⁻¹, moving the atoms mostly along b, with 52% of its kinetic energy on F (13% on F1 and 11% on F2) and 39% on C; and the lowest mode of the waves that double the cell, at the zone-boundary point q = (1, 0, 0) ≡ (0, 1, 0), is 25 cm⁻¹, moving the atoms mostly along c, with 49% of its kinetic energy on F (14% on F2 and 14% on F4), 39% on C and 11% on N. Under 40 cm⁻¹ the fit can be off by tens of cm⁻¹, and can hide a weak instability. A mode can be low because its atoms are heavy, so these shares needn't show which atom is held most loosely.", "At 600 K its phonons are strongly damped. Heat then also shifts their frequencies, which is left out, and can change the value by a third or more. The widths and the four-phonon share may be too high, and the conductivity too low, since the crystal has stiff bonds, with phonons up to 3675 cm⁻¹, and where such bonds swing, as in a molecular ion, this method can overstate four-phonon scattering. Hydrogen's zero-point motion is large, and its effect on the force constants is left out. In our test, r²SCAN gave LiH 1.5 times its measured conductivity, and NaH 3 times a pressed pellet's.", "In its harmonic spectrum, by frozen waves, a mode at Γ or on the zone's boundary is too soft, beside the calculation's noise, to be sure of its frequency or that it's real.", "The remaining notes are on the crystal's structure and ground state.", "Its volume ends 5% smaller than in the measured structure from which it began. The calculation leaves out thermal and zero-point expansion."]}, "run_times": {"this_property": ["Drawing of randomly displaced supercells: 6 s on 4 vCPUs (AMD EPYC).", "r²SCAN+rVV10 single point, 142 runs: from 4 s (84 atoms, 4 k-points) to 30 s (140 atoms, 4 k-points) on 16 vCPUs, summing to 24 min.", "r²SCAN+rVV10 single point, 4 runs (84 atoms, 2 k-points): 16 to 20 s each on 4 vCPUs (Intel Xeon), summing to 76 s.", "r²SCAN DFPT permittivity and Born charges with their ground state (28 atoms, 48 k-points, further k-points of its own for the field's response): 49 s on 16 vCPUs (Intel Xeon).", "phono3py and FourPhonon, phonon Boltzmann transport with three-phonon scattering and randomly sampled four-phonon processes, after a fit of force constants to given forces (28 atoms, 210 three-phonon q-points): 18 min on 32 vCPUs (AMD EPYC).", "Together these used 16 vCPU-hours."]}}